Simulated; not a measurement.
{"material": "amorphous SiO₂/largely crystalline HfO₂ with an oxide layer of 75% Yb and 25% Mg", "family": "dipole layers between amorphous silica and largely crystalline hafnia", "design": {"dopant": "Mg", "codopant": "Yb", "share": 75}, "added_cations_1e14_per_cm2": {"Mg": 1.81, "Yb": 5.44}, "method": "Learned potentials made this structure. NEP89 quenched the two films, and PET-MAD relaxed them, and then, with every mass set to 25 u, melted the middle of the stack at 5000 K, held it at 3200 K for 4.5 ps, cooled it to 1400 K in 9 ps and then to 100 K, and relaxed it. r²SCAN in VASP at 420 eV (PAW, Γ point, dipole correction) then relaxed it for up to 12 steps, towards 0.12 eV/Å. Atoms tagged 0 stayed where the potentials put them, and those tagged 2 moved as one body. A threshold shift is the vacuum step of a blank, which is the same stack with a layer of HfO₂, less this stack's. The learned potential is poor for open 4f shells, so it melted Lu in place of Yb, and only the DFT relaxation tells the two apart. There Yb is trivalent, with its 4f electrons held in the core, so their levels are left out of the gap. Our DFT code has no PAW file of Eu, Gd or Yb with 4f in the core, so VASP calculated these cells. The undoped ones are our DFT code's.", "check_against_measurements": "This method missed its check: for six elements, differences between mean shifts were 0.32 V off, where 0.25 was allowed and predicting no change gives 0.44. That supports a large change's direction, and not its size. The other quantities are unchecked. No measured shift was compared for Yb.", "limits": "There is no silicon channel, gate metal or fixed charge, and the layer was put at the interface by hand. The potentials have no explicit long-range electrostatics. PET-MAD's energies favour large dipoles more than r²SCAN's do, so it probably exaggerates differences between layers. The slab's free faces can set its gap. The melt's height is fixed by an assumed volume for each oxide, which the added thickness mostly repeats.", "note": "This is one small glass. Its step scatters from glass to glass by 0.6 to 1.2 V, depending on the layer, so only the mean of many is a prediction. A state's shares are of its weight inside VASP's PAW spheres, and another division would give other shares.", "zero_of_the_shifts": "The blank only adds HfO₂ to HfO₂, which should shift nothing, yet its vacuum step lies 0.26 ± 0.05 V from that of the stack with no layer, for an unknown cause. So the zero of these shifts is unsure by about that much, and those from the blank were mostly more negative than the measured ones.", "threshold_shift_of_all_cells_V": {"mean": -0.277, "standard_error": 0.067, "cells": 126, "mean_from_the_stack_with_no_layer": -0.003}, "r2SCAN": {"vacuum_step_hafnia_less_silica_eV": -1.097, "slab_gap_eV": 3.7, "highest_filled_state_shares": {"Si": 0.0, "O": 0.76, "Hf": 0.01, "Yb": 0.23, "Mg": 0.0}, "lowest_empty_state_shares": {"Si": 0.0, "O": 0.14, "Hf": 0.86, "Yb": 0.0, "Mg": 0.0}, "threshold_shift_V": -0.383, "largest_force_left_eV_per_angstrom": 0.197, "dopants": {"Mg": {"effective_coordination_number": 4.23, "oxygen_bond_angstrom": 2.023, "share_of_its_oxygens_on_Si": 0.8, "share_of_its_oxygens_on_Hf": 0.2}, "Yb": {"effective_coordination_number": 5.11, "oxygen_bond_angstrom": 2.182, "share_of_its_oxygens_on_Si": 0.58, "share_of_its_oxygens_on_Hf": 0.54}}, "Si_O_Si_bridges": 39, "oxygens_on_one_Si": 18, "O_O_bonds": 0}, "structure_from_the_learned_potentials": {"cell_angstrom": [10.5, 10.5, 29.0], "elements": "Si O Si O O O O O O Si O O Si O O O Si O O O Si O O O Si O O O O O Si O Si Si Si Si Si Si O O O O O Si Si O O O Si O O Si O Si Si O O Si O Si O O O O Si O O O O O Si O O Hf O O O O O O O O Hf Hf O Hf O O Hf O O O O O O O O O Hf Hf Hf Hf Hf Hf Hf O Hf O O O O O Hf Hf Hf Hf O O O Hf O O O Hf O O O Hf O O O O O Hf Hf O O O O Hf O Hf O O O Yb O O O Yb Mg O O O Yb O Yb Yb O O Mg Yb O", "tags": "0010100110000100011111110000010100001110001101101101011001100100011011102112212211121121212121122212121112211112112122112222112222121221121212211111111111111111111", "positions_angstrom": [[4.132, 8.754, 6.168], [2.688, 8.373, 5.466], [2.865, 8.668, 13.692], [7.721, 10.191, 6.53], [10.163, 7.794, 12.511], [3.812, 10.216, 6.776], [1.936, 1.716, 6.287], [4.312, 2.58, 10.569], [3.8, 4.488, 15.664], [5.612, 3.394, 6.88], [0.353, 2.418, 8.376], [10.269, 0.332, 6.883], [8.254, 7.881, 8.704], [9.778, 2.272, 10.536], [8.756, 3.938, 8.139], [3.432, 5.638, 8.586], [9.342, 2.672, 8.97], [1.942, 1.38, 10.888], [6.47, 5.203, 15.718], [5.092, 5.052, 10.836], [4.904, 5.668, 15.43], [7.255, 1.526, 15.769], [10.365, 10.335, 11.547], [1.785, 6.184, 10.46], [0.407, 1.832, 6.838], [3.043, 1.366, 8.556], [9.001, 9.326, 8.686], [4.945, 4.82, 6.457], [0.233, 7.231, 5.788], [7.212, 6.718, 12.529], [9.237, 6.753, 6.226], [3.533, 7.946, 10.021], [8.638, 3.799, 6.512], [2.546, 6.866, 9.211], [3.883, 5.871, 7.032], [1.753, 7.31, 6.314], [4.262, 9.058, 10.956], [0.428, 1.357, 11.435], [7.015, 3.431, 10.739], [9.83, 2.774, 6.011], [2.514, 5.866, 6.136], [5.71, 3.415, 8.484], [9.619, 9.956, 14.163], [6.768, 2.34, 14.428], [7.04, 8.724, 6.31], [0.224, 2.078, 12.851], [5.17, 2.55, 14.646], [8.46, 1.379, 8.492], [5.518, 3.59, 10.138], [4.238, 0.003, 10.276], [4.424, 7.41, 7.056], [7.223, 8.039, 11.638], [5.634, 8.903, 5.506], [4.264, 2.944, 15.947], [9.698, 9.288, 12.598], [9.16, 6.843, 7.849], [8.917, 5.226, 5.799], [3.374, 1.35, 10.115], [7.886, 7.4, 10.206], [3.354, 1.25, 6.988], [6.888, 8.104, 7.832], [3.651, 9.306, 12.414], [7.098, 3.296, 6.215], [4.581, 2.198, 6.476], [8.854, 0.055, 7.642], [1.607, 9.709, 13.949], [5.791, 8.571, 11.167], [1.863, 7.658, 7.933], [8.047, 9.274, 12.309], [7.505, 3.706, 13.992], [0.542, 10.173, 15.078], [8.114, 7.74, 5.564], [9.067, 1.571, 23.479], [3.597, 5.731, 12.28], [5.415, 1.65, 19.527], [6.258, 1.568, 23.53], [9.068, 5.073, 23.477], [7.946, 8.613, 19.976], [1.328, 3.32, 21.718], [3.823, 8.569, 23.48], [5.354, 0.146, 17.553], [10.187, 5.316, 19.081], [1.421, 8.796, 18.11], [10.362, 10.318, 23.106], [7.773, 3.453, 17.878], [4.117, 3.247, 19.418], [3.818, 1.576, 23.475], [7.772, 5.064, 19.888], [7.695, 1.57, 22.006], [2.937, 2.04, 15.906], [3.859, 6.819, 21.521], [7.629, 6.803, 17.848], [9.074, 8.572, 23.48], [3.745, 8.659, 15.013], [4.843, 8.443, 18.849], [3.815, 5.073, 23.481], [6.257, 5.069, 23.531], [3.853, 3.327, 21.521], [6.825, 1.464, 17.8], [5.112, 6.82, 23.106], [6.572, 5.11, 17.763], [2.446, 5.071, 22.004], [9.127, 3.462, 19.379], [8.83, 6.818, 19.458], [3.758, 6.815, 19.312], [6.578, 3.32, 21.717], [10.365, 6.82, 23.102], [0.902, 4.351, 16.243], [0.489, 0.115, 18.702], [8.22, 1.568, 19.742], [0.279, 2.846, 18.503], [9.104, 3.319, 21.523], [1.352, 4.846, 18.016], [1.676, 1.583, 17.607], [7.695, 5.07, 22.006], [4.193, 10.413, 19.267], [9.107, 10.318, 21.522], [1.008, 5.071, 23.528], [2.427, 7.207, 13.069], [9.161, 10.198, 19.384], [1.008, 1.569, 23.534], [6.264, 8.572, 23.532], [6.581, 10.319, 21.714], [5.107, 3.32, 23.104], [2.283, 4.477, 12.839], [6.993, 8.892, 15.476], [6.583, 6.821, 21.72], [5.115, 10.318, 23.105], [1.331, 10.32, 21.718], [3.858, 10.317, 21.523], [5.082, 5.145, 19.123], [9.108, 6.822, 21.52], [2.738, 3.346, 18.008], [2.45, 8.571, 22.006], [2.444, 1.571, 22.007], [2.812, 1.515, 19.75], [2.639, 5.042, 19.905], [1.334, 6.822, 21.712], [10.017, 8.23, 18.59], [10.358, 3.319, 23.106], [4.76, 6.033, 13.863], [7.699, 8.57, 22.007], [1.014, 8.569, 23.529], [2.514, 8.575, 19.885], [9.288, 6.745, 15.532], [8.77, 3.141, 12.36], [2.179, 6.824, 17.961], [4.821, 6.604, 16.78], [0.454, 9.075, 16.269], [8.203, 5.707, 14.257], [7.581, 10.327, 14.334], [8.151, 10.388, 17.73], [9.172, 4.967, 11.31], [10.043, 4.55, 13.69], [1.194, 3.372, 14.443], [0.619, 1.136, 15.766], [8.746, 8.336, 16.547], [5.172, 8.761, 16.511], [2.798, 10.263, 17.717], [5.24, 3.036, 17.301], [7.335, 5.409, 10.977], [0.392, 5.871, 12.132], [7.272, 1.376, 13.227]]}, "structure_after_r2SCAN": {"cell_angstrom": [10.5, 10.5, 29.0], "elements": "Si O Si O O O O O O Si O O Si O O O Si O O O Si O O O Si O O O O O Si O Si Si Si Si Si Si O O O O O Si Si O O O Si O O Si O Si Si O O Si O Si O O O O Si O O O O O Si O O Hf O O O O O O O O Hf Hf O Hf O O Hf O O O O O O O O O Hf Hf Hf Hf Hf Hf Hf O Hf O O O O O Hf Hf Hf Hf O O O Hf O O O Hf O O O Hf O O O O O Hf Hf O O O O Hf O Hf O O O Yb O O O Yb Mg O O O Yb O Yb Yb O O Mg Yb O", "tags": "0010100110000100011111110000010100001110001101101101011001100100011011102112212211121121212121122212121112211112112122112222112222121221121212211111111111111111111", "positions_angstrom": [[4.132, 8.754, 6.168], [2.688, 8.373, 5.466], [2.731, 8.649, 13.596], [7.721, 10.191, 6.53], [10.029, 7.735, 12.382], [3.812, 10.216, 6.776], [1.936, 1.716, 6.287], [4.288, 2.551, 10.574], [3.654, 4.512, 15.37], [5.612, 3.394, 6.88], [0.353, 2.418, 8.376], [10.269, 0.332, 6.883], [8.254, 7.881, 8.704], [9.765, 2.19, 10.502], [8.756, 3.938, 8.139], [3.432, 5.638, 8.586], [9.342, 2.672, 8.97], [1.922, 1.314, 10.874], [6.31, 5.246, 15.495], [5.023, 5.045, 10.777], [4.745, 5.711, 15.205], [7.049, 1.487, 15.495], [10.325, 10.256, 11.416], [1.783, 6.137, 10.427], [0.407, 1.832, 6.838], [3.043, 1.366, 8.556], [9.001, 9.326, 8.686], [4.945, 4.82, 6.457], [0.233, 7.231, 5.788], [7.21, 6.62, 12.446], [9.237, 6.753, 6.226], [3.489, 7.92, 10.061], [8.638, 3.799, 6.512], [2.546, 6.866, 9.211], [3.883, 5.871, 7.032], [1.753, 7.31, 6.314], [4.246, 9.041, 10.961], [0.394, 1.279, 11.38], [6.965, 3.415, 10.732], [9.83, 2.774, 6.011], [2.514, 5.866, 6.136], [5.71, 3.415, 8.484], [9.489, 9.955, 13.99], [6.592, 2.315, 14.157], [7.04, 8.724, 6.31], [0.149, 1.979, 12.798], [4.994, 2.551, 14.346], [8.46, 1.379, 8.492], [5.472, 3.578, 10.13], [4.227, -0.032, 10.252], [4.424, 7.41, 7.056], [7.172, 7.959, 11.586], [5.634, 8.903, 5.506], [4.104, 2.965, 15.655], [9.61, 9.242, 12.458], [9.16, 6.843, 7.849], [8.917, 5.226, 5.799], [3.361, 1.32, 10.113], [7.867, 7.356, 10.171], [3.354, 1.25, 6.988], [6.888, 8.104, 7.832], [3.676, 9.296, 12.43], [7.098, 3.296, 6.215], [4.581, 2.198, 6.476], [8.854, 0.055, 7.642], [1.502, 9.755, 13.75], [5.744, 8.475, 11.118], [1.863, 7.658, 7.933], [7.961, 9.246, 12.184], [7.388, 3.672, 13.832], [0.419, 10.234, 14.858], [8.114, 7.74, 5.564], [8.899, 1.633, 23.13], [3.447, 5.761, 12.1], [5.235, 1.689, 19.224], [6.09, 1.63, 23.18], [8.9, 5.135, 23.127], [7.784, 8.674, 19.649], [1.16, 3.382, 21.368], [3.655, 8.631, 23.131], [5.205, 0.156, 17.274], [9.978, 5.359, 18.751], [1.274, 8.843, 17.818], [10.194, 10.38, 22.756], [7.579, 3.495, 17.567], [3.958, 3.285, 19.099], [3.65, 1.638, 23.126], [7.584, 5.136, 19.544], [7.527, 1.632, 21.657], [2.753, 2.096, 15.628], [3.691, 6.881, 21.171], [7.409, 6.908, 17.564], [8.906, 8.633, 23.13], [3.499, 8.587, 14.987], [4.678, 8.485, 18.578], [3.647, 5.135, 23.131], [6.089, 5.131, 23.181], [3.685, 3.388, 21.171], [6.658, 1.491, 17.511], [4.944, 6.882, 22.757], [6.403, 5.188, 17.546], [2.279, 5.133, 21.655], [8.942, 3.519, 19.041], [8.66, 6.889, 19.121], [3.593, 6.844, 18.971], [6.41, 3.382, 21.367], [10.197, 6.882, 22.752], [0.735, 4.382, 15.998], [0.328, 0.159, 18.416], [8.04, 1.618, 19.409], [0.108, 2.896, 18.242], [8.936, 3.381, 21.173], [1.176, 4.91, 17.745], [1.503, 1.636, 17.382], [7.527, 5.132, 21.656], [4.021, 10.452, 18.96], [8.939, 10.38, 21.173], [0.84, 5.132, 23.178], [2.276, 7.234, 12.907], [8.998, 10.248, 19.062], [0.84, 1.631, 23.184], [6.096, 8.633, 23.182], [6.413, 10.381, 21.365], [4.939, 3.382, 22.754], [2.162, 4.493, 12.681], [6.855, 8.855, 15.173], [6.415, 6.883, 21.37], [4.947, 10.38, 22.755], [1.163, 10.382, 21.368], [3.69, 10.379, 21.174], [4.912, 5.159, 18.879], [8.94, 6.883, 21.17], [2.564, 3.404, 17.726], [2.282, 8.633, 21.657], [2.276, 1.632, 21.657], [2.637, 1.569, 19.435], [2.453, 5.12, 19.58], [1.166, 6.884, 21.363], [9.863, 8.293, 18.302], [10.19, 3.381, 22.757], [4.618, 6.158, 13.666], [7.532, 8.632, 21.658], [0.847, 8.63, 23.18], [2.358, 8.624, 19.566], [9.213, 6.706, 15.464], [8.715, 3.106, 12.244], [1.999, 6.872, 17.662], [4.657, 6.565, 16.627], [0.324, 9.111, 16.017], [8.13, 5.64, 14.2], [7.415, 10.311, 14.043], [7.99, 10.422, 17.417], [9.196, 4.851, 11.044], [9.922, 4.504, 13.515], [1.125, 3.335, 14.279], [0.453, 1.182, 15.564], [8.635, 8.41, 16.254], [5.086, 8.738, 16.317], [2.626, 10.327, 17.444], [5.06, 3.042, 17.014], [7.36, 5.369, 10.843], [0.293, 5.817, 12.008], [7.111, 1.364, 12.952]]}, "run_times": ["melt and quench of 2 cells with the learned potential PET-MAD, 64 runs (163 atoms): 2,110 to 5,695 s each on 4 vCPUs (AMD EPYC, Intel Xeon).", "r²SCAN relaxation in VASP, 128 runs (163 atoms): 940 to 15,876 s each on 16 vCPUs (AMD EPYC, Intel Xeon).", "HSE06 single point in VASP, 4 runs (163 atoms): 1,570 to 2,206 s each on 16 vCPUs (AMD EPYC)."]}